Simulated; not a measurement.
{"formula": "Ga3AlP4", "space_group": "P-43m", "property": "pair of antisites", "of": {"defect": "Al and Ga on each other's sites", "charge": 0}, "method": {"name": "r²SCAN supercell, relaxed in a fixed cell", "program": "dft", "known_error": "It wasn't checked against measurement; in seven tests a larger cell changed it by up to 0.34 eV, and may change it by more where the two atoms aren't neighbours or leave their sites."}, "notes": ["Two nearby atoms of unlike elements, from among Al and Ga, were exchanged in a supercell of 64 atoms that repeats every 10.9 Å, and all atoms were relaxed in the fixed cell.", "Only the neutral defect was calculated, though in a crystal with a gap a charged one may cost less.", "The remaining notes are on the crystal's structure and ground state.", "The gap in r²SCAN is typically 20 to 30% too narrow, by our tests."], "values": {"energy_to_exchange_two_nearby_atoms_eV": -0.01}, "structure": {"cell": {"a": 5.46}, "sites": [["Ga", "3c", 0, 0.5, 0.5], ["Al", "1a", 0, 0, 0], ["P", "4e", 0.25, 0.25, 0.25]], "relaxed_in": "r²SCAN", "starting_structure": "an ordered model of a disordered alloy, made by putting other elements into a structure from the Materials Project or the Crystallography Open Database and relaxing it with the learned potential PET-OMat"}, "ground_state": {"method": "r²SCAN", "program": "dft", "energy_above_hull_meV_per_atom": 3, "magnetic_order": "none"}, "notes_on_the_results": {"notes": ["The pair is Al–Ga (3.86 Å), whose exchange takes −0.01 eV. Since that is below zero, the crystal is lower with some atoms exchanged than in this order.", "The mean distance to the atoms that were nearest to each site goes from 2.36 to 2.36 Å with Ga on Al's site (4 P) and from 2.36 to 2.37 Å with Al on Ga's site (4 P).", "The crystal's gap in r²SCAN is 1.88 eV, and the swap leaves no level deep in it, and no free electrons or holes.", "A learned potential (PET-OMat) gave DFT its first guess, and found no other low minimum by pushing the atoms around this pair, leaving aside any in which it goes back."]}, "run_times": {"this_property": ["The learned potential PET-OMat, relaxations of a supercell with an antisite pair (64 atoms, 1 defect position): 24 s on 16 vCPUs (AMD EPYC).", "r²SCAN relaxation in a fixed cell, 2 runs (64 atoms, 4 k-points, 3 steps): 13 to 16 s each on 16 vCPUs (AMD EPYC).", "r²SCAN single point, 3 runs (64 atoms): from 18 s (4 k-points, spin-polarised) to 32 s (3×3×3 k-mesh) on 16 vCPUs (AMD EPYC), summing to 68 s.", "r²SCAN single point, 2 runs (8 atoms): 5 s (32 k-points) and 6 s (6×6×6 k-mesh) on 4 vCPUs.", "Together these used 33 vCPU-minutes.", "Its runs, timed or not, include those on the perfect crystal."]}}